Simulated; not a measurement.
{"formula": "Sc3CSbN", "space_group": "P-3m1", "property": "orbital make-up of the electronic states", "method": {"name": "r²SCAN, with Löwdin's projections of the states", "program": "our DFT code", "known_error": "In our tests on 61 crystals, our DFT code and VASP agreed within 0.05 eV on a centre and 1 point on a share nine times in ten, but another choice of orbitals often changes a share by 10 to 60% of itself, and typically moves a centre by 0.1 eV, or by 0.3 for an early metal's d and 0.7 for a metal's p."}, "notes": ["Our DFT code projects the states on free atoms' orbitals, made orthogonal by Löwdin's method, and our own script averages over energy, so counts and shares are approximate.", "A shell's centre is the mean energy of the middle 80% of its filled states, over all its element's atoms, and its marks are the means around their 10% and 90% points. Its count includes its share of the bonds, so a formally empty shell has one too.", "What a shell has below the lowest energy that is counted, as in the 2s bands of N, O and F, is left out, so its count can be short.", "Energies are from the Fermi level, and states are counted down to −12 eV, or −17 for Sb 5s. A shell may have gaps between its marks, so its centre is a mean and needn't be a level. Weight in a distant band can pull a mark far out, and the centre too.", "Densities of states are of both spins, and are converged to about 5%, except beside narrow peaks and in dips. Those at the Fermi level are averaged over about 0.1 eV, so beside a steep edge they take in its tail.", "The rest of the states lies in shells that aren't named, such as most elements' outer s, or in no orbital, as between the atoms. Most metals' empty p shells aren't projected on, so their neighbours' counts and shares take in part of that weight.", "The d shell of Sc is wide enough to take in part of the neighbours' states, so its weight in the filled states and at the Fermi level can be too high.", "These states are calculated without spin–orbit coupling, which would split Sb 5p."], "values": {"filled_shells": {"Sc 3d": {"electrons_per_atom": 1.7, "centre_eV": -2.49, "lower_mark_eV": -6.7, "upper_mark_eV": -0.5}, "C 2p": {"electrons_per_atom": 3.5, "centre_eV": -1.23, "lower_mark_eV": -2.6, "upper_mark_eV": -0.4}, "Sb 5s": {"electrons_per_atom": 1.7, "centre_eV": -9.74, "lower_mark_eV": -11.9, "upper_mark_eV": -5.3}, "Sb 5p": {"electrons_per_atom": 3.6, "centre_eV": -3.36, "lower_mark_eV": -6.5, "upper_mark_eV": -1.2}, "N 2p": {"electrons_per_atom": 4.3, "centre_eV": -4.25, "lower_mark_eV": -5.4, "upper_mark_eV": -3.4}}, "states_at_the_fermi_level_per_eV_per_atom": 0.24, "mean_states_per_eV_per_atom_in_ranges_from_the_fermi_level": {"−1.5 to 0 eV": 0.58, "−0.3 to 0 eV": 0.39, "0 to 0.3 eV": 0.24, "0 to 1.5 eV": 0.37}, "shares_at_the_fermi_level_percent": {"Sc 3d": 55, "Sb 5p": 24, "C 2p": 13, "N 2p": 3, "Sb 5s": 1, "the rest": 3}, "states_at_the_fermi_level_per_eV_per_atom_of_its_element": {"Sc 3d": 0.26, "C 2p": 0.19, "Sb 5s": 0.018, "Sb 5p": 0.35, "N 2p": 0.036}}, "structure": {"cell": {"a": 3.332, "c": 19.679}, "sites": [["Sc", "1a", 0, 0, 0], ["Sc", "1b", 0, 0, 0.5], ["Sc", "2d", "1/3", "2/3", 0.1235], ["Sc", "2d", "1/3", "2/3", 0.3733], ["C", "2d", "1/3", "2/3", 0.5736], ["Sb", "2c", 0, 0, 0.2425], ["N", "2d", "1/3", "2/3", 0.9329]], "relaxed_in": "r²SCAN", "starting_structure": "a calculated one from the Open Quantum Materials Database"}, "ground_state": {"method": "r²SCAN", "program": "our DFT code", "energy_above_hull_meV_per_atom": 93, "magnetic_order": "none"}, "notes_on_the_results": {"notes": ["Within 1.5 eV of the Fermi level the density of states, per eV and atom and averaged over about 0.1 eV, is highest (1.25) at −0.80 eV. It stays above half of that from −1.08 to −0.63 eV. Within 1.5 eV of the Fermi level it is lowest (0.23) at +0.05 eV."]}, "run_times": {"this_property": ["Our DFT code, r²SCAN single point with density of states (12 atoms, 432 k-points, 2,116-point k-mesh for the density of states): 19 s on 16 vCPUs (AMD EPYC)."]}}